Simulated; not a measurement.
{"formula": "EuTiO3Cl", "space_group": "C2/m", "property": "Bader charges", "method": {"name": "r²SCAN, with Bader's analysis of the density", "program": "our DFT code", "known_error": "In our tests on over 100 crystals, our DFT code's and VASP's mean charges of an element differed by 0.01 e in the median, and by about 0.3 e at most, in perchlorates, where our DFT code's match a calculation with all the electrons."}, "notes": ["Sites are numbered by element in the order of the structure's list, and are given only where an element's atoms differ by 0.05 e or more.", "A Bader charge is not an oxidation state: in a salt it's usually smaller, and in an alloy it also counts how the atoms share the space.", "Our own script averages the atoms' charges, and gives any maximum of the density on a bond between two like atoms of a non-metal or metalloid to those atoms.", "The remaining notes are on the crystal's structure and ground state.", "r²SCAN puts Eu's filled 4f levels too high, which narrows the gap of a compound of divalent Eu or closes it, and its volume can be 5% too small. It also binds trivalent Eu too weakly, by about 0.6 eV for each Eu atom beyond its usual error, in our test against measurement.", "Beside the open 4f shell of trivalent Ce, Eu or Yb, the gap in r²SCAN usually opens at the 4f levels, and was 4 to 8 times too narrow in our tests on five oxides.", "r²SCAN can choose the wrong magnetic order, or give one to a crystal that really has none."], "caution": "The crystal's structure or ground state is in some doubt; see the notes after the results.", "values": {"mean_charges_e": {"Eu": 2.09, "Ti": 2.34, "O": -1.23, "Cl": -0.75}, "charges_of_unlike_sites_e": {"O1": -1.26, "O2": -1.22, "O3": -1.21}, "mean_basin_volumes_Å3": {"Eu": 15.7, "Ti": 7.0, "O": 13.8, "Cl": 28.1}}, "structure": {"cell": {"a": 9.778, "b": 3.904, "c": 10.104, "beta": 106.62}, "sites": [["Eu", "4i", 0.2209, 0, 0.2043], ["Ti", "4i", 0.3803, 0, 0.5658], ["O", "4i", 0.168, 0, 0.4389], ["O", "4i", 0.3521, 0, 0.7411], ["O", "4i", 0.4233, 0, 0.3794], ["Cl", "4i", 0.112, 0, 0.9017]], "relaxed_in": "r²SCAN", "starting_structure": "a calculated one from the Materials Project"}, "ground_state": {"method": "r²SCAN", "program": "our DFT code", "energy_above_hull_meV_per_atom": 0, "magnetic_order": "ferromagnetic", "kind_of_order_is_decided_in_this_method": false}, "notes_on_the_results": {"notes": ["The remaining notes are on the crystal's structure and ground state.", "Its Eu has a moment of about 6 μB, which marks it as trivalent, or nearly so. The real trivalent ion has no moment in its ground state, since its orbital moment, which is left out here, cancels its spin. r²SCAN also puts its one empty majority-spin 4f level at or just above the Fermi level, which closes any real gap or makes it far too narrow.", "The magnetic order is undecided, since the lowest states are too close to rank with confidence.", "The gap depends on the order: in r²SCAN and on the same k-points, another state, with opposed spins and no net moment, has a gap that is 0.06 eV wider."]}, "run_times": {"this_property": ["Our DFT code, r²SCAN single point with Bader charges (12 atoms, 320 k-points, spin-polarised): 44 s on 16 vCPUs (AMD EPYC)."]}}